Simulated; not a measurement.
{"material": "amorphous SiO₂/largely crystalline HfO₂ with an oxide layer of 50% Ba and 50% Nb", "family": "dipole layers between amorphous silica and largely crystalline hafnia", "design": {"dopant": "Ba", "codopant": "Nb", "share": 50}, "added_cations_1e14_per_cm2": {"Ba": 3.63, "Nb": 3.63}, "method": "Learned potentials made this structure. NEP89 quenched the two films, and PET-MAD relaxed them, and then, with every mass set to 25 u, melted the middle of the stack at 5000 K, held it at 3200 K for 4.5 ps, cooled it to 1400 K in 9 ps and then to 100 K, and relaxed it. r²SCAN at 500 eV (PAW, Γ point, dipole correction) then relaxed it for up to 12 steps, towards 0.12 eV/Å. Atoms tagged 0 stayed where the potentials put them, and those tagged 2 moved as one body. The undoped stacks' and crystalline oxides' values were calculated beforehand in the DFT code, with the same PAW files. A threshold shift is the vacuum step of a blank, which is the same stack with a layer of HfO₂, less this stack's.", "check_against_measurements": "This method missed its check: for six elements, differences between mean shifts were 0.32 V off, where 0.25 was allowed and predicting no change gives 0.44. That supports a large change's direction, and not its size. The other quantities are unchecked. No measured shift was compared for Ba. No measured shift was compared for Nb.", "limits": "There is no silicon channel, gate metal or fixed charge, and the layer was put at the interface by hand. The potentials have no explicit long-range electrostatics. PET-MAD's energies favour large dipoles more than r²SCAN's do, so it probably exaggerates differences between layers. The slab's free faces can set its gap. The melt's height is fixed by an assumed volume for each oxide, which the added thickness mostly repeats.", "note": "This is one small glass. Its step scatters from glass to glass by 0.6 to 1.2 V, depending on the layer, so only the mean of many is a prediction. A state's shares are as the DFT code divides it among the atoms, and another division would give other shares.", "zero_of_the_shifts": "The blank only adds HfO₂ to HfO₂, which should shift nothing, yet its vacuum step lies 0.26 ± 0.05 V from that of the stack with no layer, for an unknown cause. So the zero of these shifts is unsure by about that much, and those from the blank were mostly more negative than the measured ones.", "threshold_shift_of_all_cells_V": {"mean": -0.804, "standard_error": 0.074, "cells": 128, "mean_from_the_stack_with_no_layer": -0.539}, "r2SCAN": {"vacuum_step_hafnia_less_silica_eV": -1.548, "slab_gap_eV": 3.002, "highest_filled_state_shares": {"O": 0.95, "Si": 0.05, "Hf": 0.0, "Ba": 0.01, "Nb": 0.0}, "lowest_empty_state_shares": {"O": 0.32, "Si": 0.0, "Hf": 0.07, "Ba": 0.0, "Nb": 0.61}, "threshold_shift_V": 0.086, "largest_force_left_eV_per_angstrom": 0.115, "dopants": {"Ba": {"effective_coordination_number": 5.8, "oxygen_bond_angstrom": 2.737, "share_of_its_oxygens_on_Si": 0.57, "share_of_its_oxygens_on_Hf": 0.43}, "Nb": {"effective_coordination_number": 4.82, "oxygen_bond_angstrom": 1.935, "share_of_its_oxygens_on_Si": 0.05, "share_of_its_oxygens_on_Hf": 0.75}}, "Si_O_Si_bridges": 44, "oxygens_on_one_Si": 8, "O_O_bonds": 0}, "structure_from_the_learned_potentials": {"cell_angstrom": [10.5, 10.5, 30.0], "elements": "O Si O O O O O O O O O O O Si Si Si O O Si Si O O O O Si Si O Si Si O Si O Si O O O O Si O Si Si O O O Si O O O O O Si O O O O O O O Si O Si O Si O O Si Si Si Si O O O Hf O O Hf Hf O O O O O O O O O O O O Hf O O O Hf O Hf O O O O O O Hf O Hf O O Hf Hf Hf O O Hf O O O Hf Hf O O O O Hf O Hf Hf O Hf O Hf O Hf O O Hf Hf O O O Hf O O O Hf Ba O O O O O Ba Nb O Nb Nb Ba O O O Nb Ba O O O O O", "tags": "0110011100010000110011011111000110010011100000101001011000011110001100111112112222211121222111121121222111221121222211221121212211222112221112121111111111111111111111", "positions_angstrom": [[9.02, 7.674, 6.245], [8.237, 8.047, 12.39], [3.529, 7.194, 10.985], [6.569, 7.898, 8.855], [5.704, 0.952, 7.897], [2.939, 9.571, 13.076], [7.65, 6.816, 13.286], [2.526, 1.914, 9.642], [7.184, 9.766, 6.307], [5.627, 4.313, 5.679], [6.888, 3.154, 7.564], [1.234, 3.196, 11.626], [9.786, 10.264, 6.205], [10.114, 6.482, 6.583], [3.222, 9.884, 6.525], [6.782, 3.162, 5.936], [9.788, 8.164, 12.826], [1.627, 7.425, 13.602], [4.653, 4.762, 6.945], [9.652, 3.538, 6.22], [5.642, 5.611, 10.435], [0.962, 7.59, 10.907], [3.261, 10.345, 8.077], [5.841, 2.859, 9.935], [7.699, 6.86, 15.0], [2.253, 6.852, 10.146], [2.372, 10.014, 10.489], [0.531, 7.217, 12.416], [9.175, 4.836, 8.842], [6.327, 1.685, 5.445], [5.993, 0.391, 6.373], [7.202, 10.196, 10.285], [3.383, 10.322, 11.746], [0.166, 2.249, 6.078], [3.303, 5.57, 6.52], [0.197, 5.581, 12.384], [5.41, 5.811, 7.911], [2.508, 6.942, 6.937], [4.963, 10.064, 11.56], [5.392, 4.058, 10.98], [7.72, 8.847, 9.556], [2.224, 7.022, 8.53], [3.272, 8.268, 6.445], [9.987, 6.098, 8.175], [8.67, 9.215, 6.736], [1.891, 0.118, 5.904], [8.26, 7.861, 10.763], [4.352, 3.371, 7.781], [6.774, 1.343, 12.52], [10.084, 5.055, 5.773], [0.534, 0.724, 6.607], [9.745, 4.344, 10.294], [1.067, 7.062, 6.226], [3.2, 1.429, 12.09], [6.028, 4.057, 12.432], [8.748, 9.251, 8.357], [8.274, 3.358, 5.364], [9.363, 3.619, 7.803], [5.638, 2.512, 8.37], [3.774, 3.805, 11.168], [6.554, 10.469, 11.787], [0.642, 0.969, 17.332], [0.628, 4.624, 11.115], [4.597, 10.316, 5.805], [0.81, 0.624, 8.237], [6.348, 6.304, 9.111], [2.68, 2.618, 11.093], [2.257, 8.767, 14.308], [2.168, 0.381, 9.127], [7.698, 5.417, 9.106], [7.268, 9.295, 12.72], [1.757, 5.268, 10.206], [0.203, 7.382, 19.426], [8.606, 7.92, 15.742], [9.146, 8.675, 18.93], [1.968, 0.731, 24.204], [1.925, 9.972, 20.494], [10.189, 3.479, 17.054], [3.716, 7.13, 24.635], [3.716, 9.937, 24.576], [7.215, 9.939, 24.584], [7.218, 1.88, 24.634], [3.717, 4.688, 24.581], [5.428, 7.206, 19.66], [7.233, 3.678, 21.044], [5.57, 3.81, 19.255], [8.957, 4.734, 22.628], [0.124, 8.788, 21.007], [8.966, 7.456, 22.82], [8.966, 0.734, 24.206], [5.465, 9.982, 22.622], [4.107, 8.848, 18.196], [4.144, 6.057, 17.637], [5.282, 9.592, 19.774], [3.426, 8.273, 15.282], [1.967, 5.982, 24.208], [9.248, 6.059, 18.672], [3.37, 0.615, 19.787], [8.956, 9.983, 22.622], [4.198, 3.01, 17.263], [7.215, 4.69, 24.589], [5.466, 4.734, 22.627], [5.468, 0.733, 24.207], [0.327, 0.71, 20.137], [5.59, 5.289, 20.636], [3.595, 5.952, 20.576], [3.717, 1.878, 24.634], [0.218, 3.319, 23.108], [0.063, 2.334, 18.69], [1.883, 4.672, 20.48], [1.964, 4.73, 22.625], [8.738, 3.52, 19.095], [3.719, 8.568, 23.105], [1.968, 2.204, 22.816], [5.467, 7.455, 22.822], [1.964, 9.979, 22.621], [5.117, 8.678, 16.349], [9.028, 4.891, 20.581], [0.215, 9.938, 24.573], [0.218, 7.13, 24.634], [3.704, 8.781, 20.899], [1.815, 8.528, 19.054], [0.218, 8.567, 23.104], [1.945, 3.143, 19.03], [7.217, 3.324, 23.111], [8.99, 10.163, 20.4], [7.218, 7.132, 24.636], [3.718, 3.319, 23.108], [0.153, 3.509, 20.894], [8.575, 4.606, 17.163], [0.219, 1.879, 24.633], [8.966, 5.984, 24.211], [5.469, 2.206, 22.822], [7.444, 6.201, 20.642], [7.437, 7.413, 18.914], [5.468, 5.983, 24.212], [8.967, 2.207, 22.82], [0.216, 4.688, 24.579], [7.145, 9.011, 20.618], [3.903, 2.45, 19.186], [3.632, 3.463, 20.969], [1.967, 7.453, 22.818], [1.174, 9.75, 14.988], [7.216, 8.573, 23.108], [8.24, 10.328, 16.31], [6.848, 5.823, 17.743], [9.753, 1.552, 14.688], [8.622, 1.059, 18.765], [6.527, 8.962, 17.99], [8.21, 5.318, 15.3], [4.766, 2.021, 14.423], [0.854, 1.111, 15.454], [2.23, 2.083, 14.907], [7.224, 2.216, 19.603], [3.46, 7.147, 18.983], [4.706, 6.459, 13.096], [5.69, 1.12, 19.135], [5.141, 4.572, 15.247], [7.02, 3.32, 16.998], [5.386, 4.482, 17.005], [8.364, 3.365, 13.177], [7.574, 1.131, 20.997], [1.753, 6.043, 18.889], [0.203, 6.057, 20.908], [5.651, 10.33, 15.627], [6.126, 7.245, 15.328]]}, "structure_after_r2SCAN": {"cell_angstrom": [10.5, 10.5, 30.0], "elements": "O Si O O O O O O O O O O O Si Si Si O O Si Si O O O O Si Si O Si Si O Si O Si O O O O Si O Si Si O O O Si O O O O O Si O O O O O O O Si O Si O Si O O Si Si Si Si O O O Hf O O Hf Hf O O O O O O O O O O O O Hf O O O Hf O Hf O O O O O O Hf O Hf O O Hf Hf Hf O O Hf O O O Hf Hf O O O O Hf O Hf Hf O Hf O Hf O Hf O O Hf Hf O O O Hf O O O Hf Ba O O O O O Ba Nb O Nb Nb Ba O O O Nb Ba O O O O O", "tags": "0110011100010000110011011111000110010011100000101001011000011110001100111112112222211121222111121121222111221121222211221121212211222112221112121111111111111111111111", "positions_angstrom": [[9.02, 7.674, 6.245], [8.162, 7.975, 12.346], [3.464, 7.214, 10.975], [6.569, 7.898, 8.855], [5.704, 0.952, 7.897], [2.958, 9.524, 13.065], [7.538, 6.719, 13.166], [2.555, 1.905, 9.624], [7.184, 9.766, 6.307], [5.627, 4.313, 5.679], [6.888, 3.154, 7.564], [1.234, 3.154, 11.6], [9.786, 10.264, 6.205], [10.114, 6.482, 6.583], [3.222, 9.884, 6.525], [6.782, 3.162, 5.936], [9.706, 8.075, 12.806], [1.583, 7.361, 13.478], [4.653, 4.762, 6.945], [9.652, 3.538, 6.22], [5.621, 5.603, 10.424], [0.871, 7.54, 10.841], [3.261, 10.345, 8.077], [5.84, 2.85, 9.933], [7.559, 6.705, 14.866], [2.207, 6.836, 10.13], [2.312, 9.989, 10.477], [0.447, 7.154, 12.347], [9.175, 4.836, 8.842], [6.327, 1.685, 5.445], [5.993, 0.391, 6.373], [7.213, 10.189, 10.288], [3.358, 10.262, 11.71], [0.166, 2.249, 6.078], [3.303, 5.57, 6.52], [0.156, 5.518, 12.346], [5.41, 5.811, 7.911], [2.508, 6.942, 6.937], [4.93, 10.009, 11.477], [5.384, 4.047, 10.971], [7.718, 8.843, 9.546], [2.224, 7.022, 8.53], [3.272, 8.268, 6.445], [9.987, 6.098, 8.175], [8.67, 9.215, 6.736], [1.891, 0.118, 5.904], [8.246, 7.831, 10.726], [4.352, 3.371, 7.781], [6.689, 1.271, 12.53], [10.084, 5.055, 5.773], [0.534, 0.724, 6.607], [9.736, 4.299, 10.276], [1.067, 7.062, 6.226], [3.182, 1.372, 12.06], [6.023, 4.029, 12.413], [8.748, 9.251, 8.357], [8.274, 3.358, 5.364], [9.363, 3.619, 7.803], [5.638, 2.512, 8.37], [3.766, 3.783, 11.173], [6.507, 10.409, 11.767], [0.382, 0.722, 17.183], [0.623, 4.574, 11.086], [4.597, 10.316, 5.805], [0.81, 0.624, 8.237], [6.348, 6.304, 9.111], [2.688, 2.585, 11.085], [2.168, 8.692, 14.216], [2.168, 0.381, 9.127], [7.698, 5.417, 9.106], [7.209, 9.228, 12.701], [1.747, 5.24, 10.19], [-0.115, 7.076, 19.208], [8.514, 7.71, 15.615], [8.821, 8.372, 18.752], [1.623, 0.386, 23.98], [1.592, 9.677, 20.276], [9.865, 3.197, 16.877], [3.372, 6.785, 24.411], [3.372, 9.592, 24.352], [6.871, 9.594, 24.36], [6.874, 1.535, 24.41], [3.373, 4.343, 24.357], [5.098, 6.92, 19.492], [6.889, 3.319, 20.834], [5.249, 3.515, 19.03], [8.613, 4.389, 22.404], [-0.19, 8.46, 20.792], [8.622, 7.111, 22.596], [8.622, 0.389, 23.982], [5.121, 9.637, 22.398], [3.827, 8.625, 18.067], [3.82, 5.84, 17.452], [4.981, 9.309, 19.667], [3.248, 8.132, 15.245], [1.623, 5.637, 23.984], [8.91, 5.755, 18.49], [3.047, 0.345, 19.665], [8.612, 9.638, 22.398], [3.869, 2.767, 17.058], [6.87, 4.345, 24.365], [5.122, 4.389, 22.403], [5.124, 0.388, 23.984], [-0.018, 0.4, 19.955], [5.221, 4.973, 20.434], [3.249, 5.67, 20.385], [3.372, 1.533, 24.41], [-0.127, 2.974, 22.884], [-0.269, 2.052, 18.521], [1.557, 4.387, 20.262], [1.62, 4.385, 22.402], [8.349, 3.221, 18.873], [3.374, 8.223, 22.881], [1.623, 1.858, 22.592], [5.123, 7.11, 22.598], [1.62, 9.634, 22.397], [4.946, 8.515, 16.265], [8.685, 4.575, 20.368], [-0.13, 9.593, 24.35], [-0.126, 6.785, 24.41], [3.347, 8.447, 20.683], [1.487, 8.251, 18.819], [-0.127, 8.222, 22.88], [1.62, 2.865, 18.836], [6.873, 2.978, 22.887], [8.665, 9.843, 20.202], [6.874, 6.787, 24.412], [3.373, 2.974, 22.884], [-0.198, 3.185, 20.649], [8.243, 4.324, 16.97], [-0.126, 1.534, 24.409], [8.621, 5.639, 23.987], [5.125, 1.861, 22.598], [7.092, 5.849, 20.462], [7.111, 7.113, 18.778], [5.124, 5.638, 23.988], [8.623, 1.862, 22.596], [-0.128, 4.343, 24.355], [6.844, 8.636, 20.5], [3.567, 2.159, 18.968], [3.332, 3.18, 20.746], [1.623, 7.108, 22.594], [1.034, 9.65, 14.829], [6.872, 8.228, 22.884], [8.074, 10.103, 16.097], [6.517, 5.546, 17.573], [9.561, 1.367, 14.497], [8.298, 0.762, 18.58], [6.266, 8.73, 17.911], [7.997, 5.143, 15.14], [4.638, 1.855, 14.374], [0.65, 0.988, 15.309], [2.012, 1.982, 14.781], [6.878, 1.887, 19.408], [3.134, 6.904, 18.803], [4.54, 6.332, 13.069], [5.334, 0.827, 18.915], [4.763, 4.469, 15.089], [6.674, 3.089, 16.676], [5.042, 4.262, 16.826], [8.339, 3.252, 13.037], [7.184, 0.759, 20.787], [1.438, 5.76, 18.693], [-0.132, 5.736, 20.69], [5.475, 10.165, 15.553], [6.002, 7.131, 15.214]]}, "run_times": ["melt and quench of 2 cells with the learned potential PET-MAD, 64 runs (166 atoms): 2,887 to 5,037 s each on 4 vCPUs (AMD EPYC, Intel Xeon).", "r²SCAN relaxation, 128 runs (166 atoms): 111 to 1,310 s each on 16 vCPUs (AMD EPYC, Intel Xeon).", "HSE06 single point, 4 runs (166 atoms): 377 to 458 s each on 16 vCPUs (AMD EPYC)."]}